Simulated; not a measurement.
{"formula": "CsTl2ZnCl5", "space_group": "I4/mcm", "property": "refractive index and optical absorption", "method": {"name": "r²SCAN+rVV10 by independent particles, moved to HSE06's gap, without excitons, local fields, phonons or spin–orbit coupling", "program": "dft", "known_error": "In our tests on 54 crystals with direct gaps over 1.2 eV, it missed the refractive index measured below the gap by 3% on average, while Abbe numbers were about a quarter too high, and absorption near the edge was often only half the measured."}, "notes": ["If p, d or f levels of Tl form a band edge, spin–orbit coupling mixes them, which can brighten a weak or forbidden transition, though not one that parity forbids, and can shrink the spread between polarisations.", "The onsets share the error of HSE06's gap. In our tests on ten halides of Tl or Pb, HSE06 without spin–orbit coupling missed the measured gap by 0.3 eV on average, either way.", "In our tests on five halides of Tl or Pb, HSE06's gap with the coupling was 0.4 to 1.0 eV narrower than the measured one.", "Coordinates of k are in the reciprocal axes of the conventional cell.", "The remaining notes are on the crystal's structure and ground state.", "Without spin–orbit coupling, the gap in r²SCAN+rVV10 of a halide of Tl or Pb is typically about 10% too narrow.", "With spin–orbit coupling a gap in r²SCAN+rVV10 is usually too narrow, so it needn't be nearer the real one than the gap without."], "caution": "Some of these results are doubtful; see the notes after them.", "structure": {"cell": {"a": 8.528, "c": 14.292}, "sites": [["Cs", "4a", 0, 0, 0.25], ["Tl", "8h", 0.1614, 0.6614, 0], ["Zn", "4b", 0, 0.5, 0.25], ["Cl", "4c", 0, 0, 0], ["Cl", "16l", 0.1471, 0.6471, 0.3483]], "relaxed_in": "r²SCAN+rVV10", "starting_structure": "a calculated one from the Alexandria database"}, "values": {"refractive_index_at_long_wavelengths": 1.92, "electronic_permittivity": 3.68, "refractive_index_at_589_nm": 1.97, "refractive_index_at_589_nm_by_polarisation": {"across c": 1.98, "along c": 1.95}, "birefringence_at_long_wavelengths": 0.028, "birefringence_at_589_nm": 0.034, "abbe_number": 25, "onset_of_direct_absorption_at_1_per_μm_eV": 4.5, "onset_above_band_gap_eV": 0.12, "onset_of_direct_absorption_at_10_per_μm_eV": 5.01, "direct_absorption_at_589_nm_per_μm": 0, "efficiency_of_an_ideal_solar_cell_0.5_μm_thick_by_direct_absorption_percent": 0.0}, "ground_state": {"method": "r²SCAN+rVV10", "program": "dft", "energy_above_hull_meV_per_atom": 0, "magnetic_order": "none"}, "notes_on_the_results": {"notes": ["Every transition is moved up by 0.56 eV, which makes the least direct gap 4.38 eV, as in HSE06. That is also its band gap.", "The transition across r²SCAN+rVV10's least direct gap, at the zone-boundary point k = (0, 0, 1), is weak: its Kane energy 2|p|²/m is 0.99 eV, as a mean over polarisations (1.5 across c and 0.00 along c). That is summed over the 2 transitions within about 0.03 eV of the lowest. The first transition at that point whose mean Kane energy is 1 eV or more lies 0.55 eV higher.", "Some polarisation reaches 1 per μm at 4.43 eV, and at 4.79 eV all of them do, a spread of 0.36 eV. By axis, it is first reached at 4.43 eV across c and 4.79 eV along c.", "Up to 11 eV, the mean ε₂, smoothed by 0.1 eV, has peaks of 4.8 at 5.6 eV, 5.1 at 6.8 eV, 4.1 at 7.6 eV and 3.6 at 9.7 eV.", "Spin–orbit coupling, which is left out, narrows the least direct gap by 0.27 eV, and may move the onsets by as much."]}, "run_times": {"this_property": ["HSE06 single point with band energies (18 atoms, 16 k-points, bands at 2 k-points): 20 s on 16 vCPUs (Intel Xeon).", "r²SCAN+rVV10 single point with independent-particle optics (18 atoms, 32 k-points, 174 bands, k·p interpolation between the k-points): 2.2 min on 4 vCPUs (Intel Xeon).", "r²SCAN+rVV10 single point with independent-particle optics (18 atoms, 32 k-points, 1 k-point for the optics, 45 empty bands): 86 s on 4 vCPUs (Intel Xeon).", "Together these used 20 vCPU-minutes."]}}